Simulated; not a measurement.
{"formula": "Li4I2BrCl", "space_group": "Pmn2_1", "property": "refractive index and optical absorption", "method": {"name": "r²SCAN+rVV10 by independent particles, moved to HSE06's gap, without excitons, local fields, phonons or spin–orbit coupling", "program": "dft", "known_error": "In our tests on 54 crystals with direct gaps over 1.2 eV, it missed the refractive index measured below the gap by 3% on average, while Abbe numbers were about a quarter too high, and absorption near the edge was often only half the measured."}, "notes": ["If p, d or f levels of I form a band edge, spin–orbit coupling mixes them, which can shrink the spread between polarisations.", "The onsets rest on HSE06's gap, which is too narrow in such halides, and leave out excitons, which lower a real edge and so take back part of that error. In our tests on five, that gap lay from 1.5 eV under the measured edge of absorption to 0.3 above it.", "The remaining notes are on the crystal's structure and ground state.", "The gap of a halide in r²SCAN+rVV10 is typically 25 to 35% too narrow, by our tests.", "With spin–orbit coupling a gap in r²SCAN+rVV10 is usually too narrow, so it needn't be nearer the real one than the gap without."], "caution": "Some of these results are doubtful; see the notes after them.", "structure": {"cell": {"a": 8.596, "b": 7.311, "c": 6.831}, "sites": [["Li", "2a", 0, 0.1275, 0], ["Li", "2a", 0, 0.8557, 0.4792], ["Li", "4b", 0.2396, 0.6869, 0.044], ["I", "4b", 0.2498, 0.3194, 0.1379], ["Br", "2a", 0, 0.1667, 0.6344], ["Cl", "2a", 0, 0.8305, 0.1352]], "relaxed_in": "r²SCAN+rVV10", "starting_structure": "a calculated one from the Alexandria database"}, "values": {"refractive_index_at_long_wavelengths": 1.75, "electronic_permittivity": 3.05, "refractive_index_at_589_nm": 1.78, "refractive_index_at_589_nm_by_polarisation": {"along a": 1.77, "along b": 1.78, "along c": 1.79}, "birefringence_at_long_wavelengths": 0.013, "birefringence_at_589_nm": 0.015, "abbe_number": 33, "onset_of_direct_absorption_at_1_per_μm_eV": 5.7, "onset_above_band_gap_eV": 0.27, "onset_of_direct_absorption_at_10_per_μm_eV": 6.42, "direct_absorption_at_589_nm_per_μm": 0, "efficiency_of_an_ideal_solar_cell_0.5_μm_thick_by_direct_absorption_percent": 0.0}, "ground_state": {"method": "r²SCAN+rVV10", "program": "dft", "energy_above_hull_meV_per_atom": 19, "magnetic_order": "none"}, "notes_on_the_results": {"notes": ["Every transition is moved up by 0.51 eV, which makes the least direct gap 5.48 eV, as in HSE06. The band gap in HSE06 is 5.43 eV, and without phonons nothing is absorbed between the two.", "The transition across r²SCAN+rVV10's least direct gap, at Γ, is allowed: its Kane energy 2|p|²/m is 1.58 eV, as a mean over polarisations (4.7 along a, 0.00 along b and 0.00 along c). That is summed over the 2 transitions within about 0.03 eV of the lowest.", "Some polarisation reaches 1 per μm at 5.54 eV, and at 5.81 eV all of them do, a spread of 0.27 eV. By axis, it is first reached at 5.54 eV along a, 5.81 eV along b and 5.72 eV along c.", "Up to 12 eV, the mean ε₂, smoothed by 0.1 eV, has a peak of 6.3 at 9.3 eV.", "Spin–orbit coupling, which is left out, narrows the least direct gap by 0.22 eV, and may move the onsets by as much."]}, "run_times": {"this_property": ["HSE06 single point with band energies (16 atoms, 3×3×3 k-mesh, bands at 6 k-points): 34 s on 16 vCPUs (Intel Xeon).", "r²SCAN+rVV10 single point with independent-particle optics (16 atoms, 48 k-points, 24-point k-mesh for the optics, 137 bands, k·p interpolation between the k-points): 91 s on 4 vCPUs (Intel Xeon).", "r²SCAN+rVV10 single point with independent-particle optics (16 atoms, 48 k-points, 1 k-point for the optics, 44 empty bands): 53 s on 4 vCPUs (Intel Xeon).", "Together these used 19 vCPU-minutes."]}}